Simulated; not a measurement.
{"formula": "TiNb3Ir4", "space_group": "P4/mmm", "property": "relaxed structure and formation energy", "method": {"name": "r²SCAN", "program": "dft", "known_error": "On alloys and other crystals with few anions or none in our tests, it missed measured formation enthalpies by 0.05 eV per atom and volumes by 1.5% on average. Its competing phases and elements may have used any of our builds. Put on one zero, their energies agreed within 0.13 meV per atom in nine of ten, but about one magnetic run in fifty ended in another state."}, "notes": ["A learned potential took the relaxation's first steps, and DFT finished it. No distortion of lower symmetry was looked for, except any that an order of spins or orbitals brings, so the crystal may be unstable against one.", "The values with spin–orbit coupling rest on a further run, with no atom moved. All the others leave it out.", "The hull is built from a list of measured and predicted phases of these elements, in the same method. Most of those were relaxed by a learned potential and then loosely by DFT, which in a few left the potential's cell as it was.", "In our tests the cohesive energies of 22 transition metals missed by 0.4 eV per atom on average, and a compound carries its elements' errors in proportion.", "The states at the Fermi level are averaged over about 0.1 eV.", "A label such as Nb1 counts that element's sites, in the structure's order.", "The formation energy is relative to ω-Ti (lower in r²SCAN than its usual form), bcc Nb and fcc Ir.", "Our list of phases has no other structure of this formula, so none was compared."], "structure": {"cell": {"a": 2.889, "c": 14.958}, "sites": [["Ti", "1a", 0, 0, 0], ["Nb", "1b", 0, 0, 0.5], ["Nb", "2g", 0, 0, 0.2437], ["Ir", "2h", 0.5, 0.5, 0.1104], ["Ir", "2h", 0.5, 0.5, 0.3723]], "relaxed_in": "r²SCAN", "before_relaxation": {"source": "a calculated one from the Alexandria database", "space_group": "P4/mmm", "cell": {"a": 2.898, "c": 15.116}, "sites": [["Ti", "1a", 0, 0, 0], ["Nb", "1b", 0, 0, 0.5], ["Nb", "2g", 0, 0, 0.2435], ["Ir", "2h", 0.5, 0.5, 0.1111], ["Ir", "2h", 0.5, 0.5, 0.372]]}}, "values": {"formation_energy_eV_per_atom": -0.686, "energy_above_hull_meV_per_atom": 5, "cohesive_energy_eV_per_atom": 7.25, "band_gap_eV": 0.0, "states_at_fermi_level_per_eV_per_atom": 0.69, "unenhanced_sommerfeld_coefficient_mJ_per_K2_per_mol_of_atoms": 1.63, "density_g_per_cm3": 14.57, "volume_Å3_per_atom": 15.61, "magnetic_order": "none", "formation_energy_with_spin_orbit_eV_per_atom": -0.681, "band_gap_with_spin_orbit_eV": 0.0, "states_at_fermi_level_with_spin_orbit_per_eV_per_atom": 0.67, "dimensions_of_bonding": 3, "is_polar": false, "nearest_neighbours_Å": {"Ti–Ir": 2.63, "Nb–Ir": 2.8}, "neighbours": {"Ti": "8 Ir at 2.63 Å and 4 Ti at 2.89 Å [cuboctahedron]", "Nb1": "8 Ir at 2.80 Å and 4 Nb at 2.89 Å [cuboctahedron]", "Nb2": "8 Ir (4 at 2.81 and 4 at 2.86 Å) and 4 Nb at 2.89 Å [cuboctahedron]", "Ir1": "4 Ti at 2.63 Å, 4 Nb at 2.86 Å and 4 Ir at 2.89 Å", "Ir2": "8 Nb (4 at 2.80 and 4 at 2.81 Å) and 4 Ir at 2.89 Å [cuboctahedron]"}, "shortest_distances_of_other_pairs_Å": {"Ti–Nb": 3.65}, "lowest_mixture_of_other_formulas": [{"formula": "NbIr", "space_group": "Cmcm", "share_of_atoms": 0.7, "formation_energy_eV_per_atom": -0.59}, {"formula": "Ti5NbIr6", "space_group": "Immm", "share_of_atoms": 0.3, "formation_energy_eV_per_atom": -0.925, "structure_is_from": "Alexandria"}], "energy_above_that_mixture_meV_per_atom": 5}, "notes_on_the_results": {"notes": ["No lower state came from starting with parallel or opposed spins. The first, coarse run had moments, which died in the relaxation."]}, "run_times": {"relaxation_and_ground_state": ["The learned potential PET-MAD, first guess at the structure, which DFT may not use (8 atoms): 14 s on 4 vCPUs (AMD EPYC).", "r²SCAN single point, 11 runs: from 7 s (8 atoms, 288 k-points, light settings) to 33 s (16 atoms, 144 k-points, spin-polarised, light settings) on 4 vCPUs (AMD EPYC), summing to 3.1 min.", "r²SCAN single point (16 atoms, 144 k-points, spin-polarised, light settings): 14 s on 16 vCPUs (AMD EPYC).", "r²SCAN relaxation, 3 runs (8 atoms): from 13 s to 16 s (both of those: 324 k-points, spin-polarised, 6 steps) on 16 vCPUs (AMD EPYC), summing to 42 s.", "r²SCAN single point with band energies (8 atoms, 392 k-points, bands at 175 k-points): 24 s on 4 vCPUs (AMD EPYC).", "r²SCAN single point with density of states (8 atoms, 162 k-points, 1,296-point k-mesh for the density of states): 19 s on 4 vCPUs (AMD EPYC).", "r²SCAN+SOC single point with density of states (8 atoms, 162 k-points, 1,296-point k-mesh for the density of states): 17 s on 16 vCPUs (AMD EPYC).", "Together these used 36 vCPU-minutes."]}}